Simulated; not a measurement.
{"material": "amorphous Ge₂₉In₁₉As₁₀Te₄₂", "family": "selector and phase-change alloys", "design": {"base": "Te", "second": "In", "second_percent": 19, "third": "Ge", "third_percent": 29, "fourth": "As", "fourth_percent": 10}, "nominal_atomic_percent": {"As": 10.0, "Ge": 29.0, "In": 19.0, "Te": 42.0}, "method": "One cell of this glass, which learned potentials quenched from the melt and DFT then relaxed. One cell's values scatter about the glass's. The melts were cooled under a load, which was chosen to bring six trial glasses near their measured densities. So fast a quench leaves more disorder than a real glass has, and the composition may really crystallise or unmix. VASP then calculated the cells in r²SCAN+rVV10 at one k-point, without spin. A cell counts as relaxed if no force is over 0.15 eV/Å. A learned potential proposes how the ions follow a strain or a field, and directions in which it slides are pinned. That can leave one cell's modulus a fifth too high. The moduli are Voigt's averages, an upper bound. Neighbours are counted within 0.4 Å of the sum of their covalent radii but not across four-membered rings, and their means are over the atoms. The mean bond length averages each kind of bond's median. The formation energy is from the elements' crystals and molecules, whose runs had their own cutoff and k-meshes, with no correction. The electrons' responses are plain r²SCAN's. The spectrum is of independent electrons on a finer mesh, with the empty bands raised by HSE06's shift. Tauc's line is fitted where α is 100,000 to 400,000 per cm. The index is at 1550 nm, from that spectrum alone. The index leaves out the defects' absorption, below the Tauc gap or under 0.25 eV in r²SCAN. A nearly gapless cell's index can be a fifth from the others'.", "check_against_measurements": {"summary": "Against measurements on chalcogenide films and glasses, this method's mean error, and its root-mean-square error in a change, were: density 3% low and 4% (32 cases, and 1 with no value); Young's modulus 14% low and 20% (32 cases); index 7% high and 11% (18 cases); dielectric constant κ 4% high and 24% (8 cases, and 2 with no value); Tauc gap 22% low and 29% (27 cases). Over amorphous materials of all sorts, they were 1% high and 2% for 50 bond lengths, and 1% high and 13% for 53 coordination numbers. Between like materials the Tauc gap did no better than predicting no change. There were too few cases to judge dielectric constant κ. No formation energy or thermal conductivity was compared.", "properties": {"density": {"bar": "met", "least_change_taken_as_resolved": "10%"}, "Young's modulus": {"bar": "missed, with an error in a change of 20%, against a bar of 13% and 44% for predicting no change", "least_change_taken_as_resolved": "22%"}, "refractive index": {"bar": "missed, with an error in a change of 11%, against a bar of 3.5% and 22% for predicting no change", "least_change_taken_as_resolved": "13%"}, "mean bond length": {"bar": "missed, with an error in a change of 2.7% among films, against a bar of 2% and 22% for predicting no change", "least_change_taken_as_resolved": "4%"}, "mean coordination number": {"bar": "missed, with an error in a change of 13% (15% among films), against a bar of 10% and 69% for predicting no change", "least_change_taken_as_resolved": "17%"}}, "failed": {"Tauc gap, between like materials": "an error in a change of 29%, against a bar of 9% and 24% for predicting no change"}}, "doubts": ["Its gap in r²SCAN is under 0.25 eV on the spectrum's finer mesh, and defect levels often inflate such a cell's ε∞, which here is 17.8."], "atoms_in_the_cell": {"As": 10, "Ge": 28, "In": 18, "Te": 41}, "density_g_per_cm3": 5.741, "youngs_modulus_gpa": 34.14, "mean_coordination": 3.237, "mean_bond_length_angstrom": 2.753, "formation_energy_ev_per_atom": -0.069, "static_dielectric_constant": 29.887, "refractive_index": 4.794, "tauc_gap_ev": 0.447, "bulk_modulus_gpa": 25.727, "shear_modulus_gpa": 13.348, "electronic_dielectric_constant": 17.757, "hse06_gap_between_levels_at_gamma_ev": 0.732, "failures": [], "structure_from_the_learned_potential": {"cubic_cell_side_angstrom": 14.277, "positions_angstrom": {"As": [[5.198, 5.14, 0.703], [8.143, 7.71, 5.753], [8.96, 4.453, 7.831], [3.977, 5.518, 12.909], [6.044, 4.639, 5.477], [8.299, 12.194, 10.276], [7.029, 6.028, 7.278], [5.162, 13.392, 12.272], [3.232, 0.494, 11.706], [4.657, 10.141, 5.279]], "Ge": [[2.145, 14.054, 7.031], [8.453, 0.524, 4.056], [6.122, 12.863, 6.88], [6.071, 8.263, 4.618], [13.014, 0.89, 6.863], [1.574, 12.171, 0.905], [10.132, 1.82, 0.492], [4.243, 9.204, 1.16], [0.639, 8.075, 4.398], [11.015, 13.793, 0.957], [13.957, 9.216, 12.013], [1.949, 14.277, 13.766], [0.311, 8.917, 9.567], [1.753, 11.762, 5.723], [4.961, 6.547, 8.887], [6.582, 13.986, 10.373], [4.55, 6.348, 4.485], [8.036, 1.662, 11.108], [3.146, 9.644, 7.229], [7.121, 11.144, 8.361], [1.533, 4.969, 9.24], [8.67, 9.724, 7.073], [3.694, 0.012, 3.301], [5.199, 12.486, 4.608], [3.831, 6.681, 2.054], [9.776, 7.074, 11.029], [8.547, 4.046, 10.286], [12.98, 12.405, 0.073]], "In": [[7.72, 4.175, 3.446], [9.767, 7.998, 3.235], [11.928, 4.133, 3.544], [9.948, 0.112, 9.183], [7.24, 6.761, 14.161], [0.162, 1.72, 2.78], [7.489, 11.867, 3.328], [4.177, 2.945, 12.236], [1.384, 5.638, 13.535], [5.254, 2.252, 7.036], [12.095, 11.322, 4.051], [7.845, 10.632, 12.498], [3.774, 11.055, 11.732], [13.745, 13.118, 10.413], [6.25, 0.126, 0.387], [14.117, 8.504, 1.69], [12.521, 3.911, 10.496], [10.862, 6.36, 7.449]], "Te": [[11.378, 2.547, 8.302], [6.28, 1.72, 2.9], [0.811, 3.553, 11.586], [5.136, 9.646, 9.145], [6.869, 2.608, 13.31], [11.667, 14.034, 3.511], [9.535, 8.478, 13.349], [1.092, 13.345, 3.564], [14.125, 3.275, 5.06], [12.56, 3.066, 0.963], [11.952, 6.73, 4.773], [8.521, 12.535, 0.696], [9.781, 2.817, 4.822], [13.184, 7.108, 13.477], [2.664, 9.773, 3.554], [9.507, 11.532, 5.379], [6.88, 9.086, 2.289], [7.721, 0.687, 6.76], [2.497, 2.013, 1.097], [1.724, 9.751, 13.688], [4.366, 13.868, 8.553], [10.255, 0.71, 12.223], [7.141, 6.139, 11.13], [13.788, 10.181, 5.962], [2.348, 7.337, 10.424], [1.457, 5.601, 2.152], [12.089, 11.11, 12.151], [0.703, 1.192, 8.72], [4.643, 3.76, 9.33], [10.666, 9.018, 8.475], [2.999, 1.782, 5.462], [12.028, 12.705, 8.213], [11.487, 9.945, 1.737], [4.379, 12.23, 1.247], [1.637, 11.406, 9.803], [3.072, 6.861, 6.63], [10.389, 4.578, 12.181], [5.513, 8.991, 12.829], [13.195, 6.227, 9.078], [13.726, 0.371, 12.868], [9.291, 5.534, 1.597]]}}, "structure_relaxed_by_dft": {"cubic_cell_side_angstrom": 14.286, "positions_angstrom": {"As": [[5.213, 5.146, 0.715], [8.352, 7.8, 5.594], [8.789, 4.482, 7.857], [4.042, 5.604, 12.919], [6.081, 4.835, 5.513], [8.228, 12.463, 9.976], [6.975, 6.131, 7.404], [5.389, 13.526, 11.972], [3.293, 0.462, 11.719], [4.706, 10.191, 5.303]], "Ge": [[1.915, 14.135, 6.777], [8.33, 0.652, 4.124], [5.972, 12.919, 6.66], [6.162, 8.322, 4.598], [13.229, 0.994, 6.92], [1.645, 12.051, 0.77], [10.279, 1.846, 0.535], [4.284, 9.295, 1.161], [0.482, 7.832, 4.434], [11.164, 13.817, 1.001], [13.458, 8.865, 12.303], [2.039, 14.263, 13.802], [14.081, 8.636, 9.791], [1.622, 11.473, 5.644], [4.935, 6.263, 8.962], [6.509, 0.062, 9.865], [4.503, 6.485, 4.552], [7.957, 1.787, 11.079], [3.298, 9.806, 7.447], [7.172, 11.282, 8.076], [1.575, 4.882, 9.283], [8.758, 9.825, 6.889], [3.79, 0.0, 3.067], [5.193, 12.477, 4.389], [3.906, 6.791, 2.063], [9.905, 7.224, 11.189], [8.572, 4.124, 10.321], [13.094, 12.401, 0.016]], "In": [[7.776, 4.24, 3.508], [9.862, 8.032, 3.314], [11.892, 4.045, 3.515], [10.369, 13.993, 9.353], [7.272, 6.674, 14.169], [0.105, 1.527, 2.834], [7.561, 11.892, 3.273], [4.061, 2.939, 12.471], [1.409, 6.126, 13.499], [5.279, 2.588, 6.831], [12.092, 11.336, 4.111], [7.585, 10.86, 12.51], [4.177, 11.157, 11.466], [0.137, 13.498, 10.257], [6.418, 0.123, 0.233], [13.951, 8.339, 1.851], [12.58, 3.862, 10.53], [10.639, 6.432, 7.373]], "Te": [[11.323, 2.338, 8.456], [6.276, 1.888, 2.773], [0.834, 3.701, 11.722], [5.433, 9.633, 9.162], [6.907, 2.705, 13.307], [11.797, 14.115, 3.555], [9.295, 8.561, 13.478], [1.221, 13.171, 3.349], [14.11, 3.177, 5.118], [12.716, 3.061, 0.957], [12.019, 6.637, 4.776], [8.72, 12.612, 0.742], [9.78, 2.839, 4.958], [12.798, 6.74, 13.86], [2.562, 9.737, 3.711], [9.57, 11.825, 5.413], [6.897, 9.12, 2.218], [7.521, 0.799, 6.824], [2.489, 2.042, 1.085], [1.318, 9.254, 13.877], [3.958, 13.17, 8.269], [10.151, 0.784, 12.204], [7.289, 6.296, 11.101], [13.657, 9.947, 5.987], [2.101, 7.415, 10.44], [1.55, 5.646, 2.154], [11.896, 10.997, 12.397], [0.982, 1.516, 8.729], [4.529, 3.565, 9.373], [10.494, 9.019, 8.592], [3.128, 1.742, 5.304], [12.514, 12.467, 8.471], [11.42, 9.937, 1.793], [4.461, 12.308, 0.94], [1.567, 11.055, 10.367], [3.121, 6.96, 6.802], [10.431, 4.624, 12.19], [5.076, 8.808, 12.87], [13.141, 6.063, 8.829], [13.815, 0.336, 12.82], [9.411, 5.604, 1.705]]}}, "run_times": ["melt and quench on a learned NEP in LAMMPS, and an anneal on PET-MAD-S 1.6, 6 runs (97 to 103 atoms): 942 to 1,243 s each on 4 vCPUs (AMD EPYC).", "r²SCAN+rVV10 relaxation in VASP, 6 runs (97 to 103 atoms): 496 to 2,114 s each on 16 vCPUs (AMD EPYC, Intel Xeon).", "r²SCAN response to a field in VASP, with no result: 90 s on 16 vCPUs (AMD EPYC).", "r²SCAN+rVV10 elastic constants in VASP, 6 runs (97 to 103 atoms): 616 to 1,157 s each on 16 vCPUs (AMD EPYC, Intel Xeon).", "HSE06 levels in VASP, 4 runs (97 to 103 atoms): 142 to 275 s each on 16 vCPUs (AMD EPYC, Intel Xeon).", "r²SCAN optical spectrum in VASP, 4 runs (97 to 103 atoms): 495 to 608 s each on 16 vCPUs (AMD EPYC).", "r²SCAN response to a field in VASP, 3 runs (97 to 103 atoms): 2,502 to 4,949 s each on 16 vCPUs (AMD EPYC).", "r²SCAN+rVV10 force constants in VASP, 3 runs (97 to 103 atoms): 643 to 762 s each on 16 vCPUs (AMD EPYC, Intel Xeon)."]}